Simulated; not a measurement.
{"formula": "SrNi2Te3O8Cl2", "space_group": "P2_1/c", "property": "relaxed structure and formation energy", "method": {"name": "r²SCAN+U+rVV10 (U = 2.4 eV on Ni)", "program": "dft", "known_error": "On oxides and halides with a U in our tests, it missed measured formation enthalpies by 0.03 eV per atom and volumes by 2% on average. Its competing phases and elements may have used any of our builds. Put on one zero, their energies agreed within 0.13 meV per atom in nine of ten, but about one magnetic run in fifty ended in another state."}, "notes": ["The values with spin–orbit coupling rest on a further run, with no atom moved and the spins started along c. All the others leave it out.", "The hull is built from a list of measured and predicted phases of these elements, in the same method. Most of those were relaxed by a learned potential and then loosely by DFT, which in a few left the potential's cell as it was.", "The energies of the metals with a U, and of O₂, F₂ and Cl₂, each have a shift that is fitted to measured formation enthalpies.", "A label such as Ni1 counts that element's sites, in the structure's order.", "Our list of phases has no other structure of this formula, so none was compared.", "Its gap is called direct or indirect in the zone of the magnetic cell, which is twice as large as the crystal's primitive cell and folds its bands.", "In our tests on oxides of divalent Mn or Ni, the gap in r²SCAN with a U was mostly too narrow, by up to 1.8 eV.", "r²SCAN+U+rVV10 can choose the wrong magnetic order, or give one to a crystal that really has none."], "structure": {"cell": {"a": 6.632, "b": 8.869, "c": 19.269, "beta": 109.04}, "sites": [["Sr", "4e", 0.0179, 0.0839, 0.2783], ["Ni", "4e", 0.3164, 0.5359, 0.6802], ["Ni", "4e", 0.4176, 0.7466, 0.8178], ["Te", "4e", 0.0364, 0.227, 0.615], ["Te", "4e", 0.3, 0.0688, 0.8942], ["Te", "4e", 0.4006, 0.608, 0.1337], ["Cl", "4e", 0.2335, 0.5892, 0.5524], ["Cl", "4e", 0.4585, 0.205, 0.5519], ["O", "4e", 0.0116, 0.0357, 0.8402], ["O", "4e", 0.1022, 0.7068, 0.8145], ["O", "4e", 0.1234, 0.0214, 0.6277], ["O", "4e", 0.2857, 0.194, 0.1817], ["O", "4e", 0.3157, 0.2343, 0.3571], ["O", "4e", 0.3216, 0.7339, 0.2], ["O", "4e", 0.38, 0.523, 0.3182], ["O", "4e", 0.414, 0.5208, 0.7955]], "relaxed_in": "r²SCAN+U+rVV10 (U = 2.4 eV on Ni)", "before_relaxation": {"source": "a calculated one from the Materials Project", "space_group": "P2_1/c", "cell": {"a": 6.736, "b": 9.009, "c": 19.443, "beta": 108.13}, "sites": [["Sr", "4e", 0.0169, 0.0884, 0.2766], ["Ni", "4e", 0.3155, 0.5407, 0.6801], ["Ni", "4e", 0.4228, 0.7483, 0.8198], ["Te", "4e", 0.0426, 0.2238, 0.6122], ["Te", "4e", 0.2918, 0.0744, 0.8925], ["Te", "4e", 0.4048, 0.6058, 0.1351], ["Cl", "4e", 0.2398, 0.5945, 0.5518], ["Cl", "4e", 0.4412, 0.202, 0.5508], ["O", "4e", 0.0087, 0.0556, 0.8354], ["O", "4e", 0.1101, 0.7137, 0.8207], ["O", "4e", 0.1241, 0.0197, 0.6295], ["O", "4e", 0.2787, 0.189, 0.1799], ["O", "4e", 0.3164, 0.2287, 0.3576], ["O", "4e", 0.3279, 0.7313, 0.202], ["O", "4e", 0.3817, 0.5211, 0.3197], ["O", "4e", 0.4134, 0.5243, 0.7956]]}}, "values": {"formation_energy_eV_per_atom": -1.523, "energy_above_hull_meV_per_atom": 0, "band_gap_eV": 3.44, "gap_is_direct": false, "least_direct_gap_eV": 3.46, "density_g_per_cm3": 4.88, "volume_Å3_per_atom": 16.74, "magnetic_order": "antiferromagnetic", "kind_of_order_is_decided_in_this_method": true, "net_moment_μB_per_formula_unit": 0.0, "formation_energy_with_spin_orbit_eV_per_atom": -1.513, "band_gap_with_spin_orbit_eV": 3.41, "dimensions_of_bonding": 2, "is_polar": false, "nearest_neighbours_Å": {"Te–O": 1.87, "Ni–O": 2.03, "Ni–Cl": 2.39, "Sr–O": 2.46}, "neighbours": {"Sr": "8 O at 2.46 to 2.76 Å [1 more O at 3.12 Å]", "Ni1 and Ni2": "5 O at 2.03 to 2.16 Å and 1 Cl at 2.39 to 2.40 Å [NiO₅Cl octahedron, angles 81 to 107°]", "Te1 and Te2": "3 O at 1.87 to 1.90 Å [TeO₃ trigonal pyramid]", "Te3": "4 O (2 at 1.89, 1 at 2.14 and 1 at 2.15 Å, the nearest two 97° apart)", "Cl1 and Cl2": "1 Ni at 2.39 to 2.40 Å", "O1": "1 Te at 1.88 Å, 1 Ni at 2.08 Å (Te–O–Ni 157°) and 1 Sr at 2.47 Å", "O2": "1 Te at 1.88 Å, 1 Ni at 2.10 Å (Te–O–Ni 133°) and 2 Sr at 2.52 and 2.68 Å", "O3 and O5": "2 Te (1 at 1.90 and 1 at 2.14 to 2.15 Å) (127 to 138° apart) and 1 Sr at 2.46 to 2.48 Å", "O4": "1 Te at 1.87 Å and 2 Ni at 2.03 and 2.05 Å", "O6, O7 and O8": "1 Te at 1.89 to 1.90 Å, 2 Ni at 2.05 to 2.16 Å and 1 Sr at 2.70 to 2.76 Å"}, "shortest_distances_of_other_pairs_Å": {"Ni–Ni": 3.11, "Sr–Ni": 3.25}, "lowest_mixture_of_other_formulas": [{"formula": "Ni2Te3O8", "space_group": "C2/c", "share_of_atoms": 0.812, "formation_energy_eV_per_atom": -1.214, "structure_is_from": "the Materials Project"}, {"formula": "SrCl2", "space_group": "Pnma", "share_of_atoms": 0.188, "formation_energy_eV_per_atom": -2.857, "structure_is_by_analogy": true}], "energy_above_that_mixture_meV_per_atom": -1}, "notes_on_the_results": {"notes": ["DFT reaches this structure both by itself and after a learned potential has taken the relaxation's first steps. No distortion of lower symmetry was looked for, except any that an order of spins or orbitals brings, so the crystal may be unstable against one.", "Through its 8 O, Sr shares a face with 1 Ni, edges with 2 Ni and 4 Te, and corners with 2 Sr, 2 Ni and 2 Te. Through its 1 Cl and 5 O, Ni1 shares edges with 1 Sr and 2 Ni, and corners with 2 Sr and 5 Te. Through its 1 Cl and 5 O, Ni2 shares a face with 1 Sr, edges with 1 Sr and 2 Ni, and corners with 5 Te. Through their 3 O, Te1 and Te2 each share an edge with 1 Sr, and corners with 1 Sr, 3 Ni and 1 Te (Te–O–Te 127 to 138°). Through its 4 O, Te3 shares edges with 2 Sr, and corners with 4 Ni and 2 Te (Te–O–Te 127 to 138°).", "The strongest bonds, judged by their lengths, form layers, and the shortest contact between those is Cl–Cl at 3.48 Å.", "The formation energy is relative to fcc Sr (ferromagnetic in r²SCAN+rVV10, unlike the real metal; the moments lower that metal by about 8 meV per Sr atom), Ni's fitted energy, trigonal Te, Cl₂'s fitted energy and O₂'s fitted energy.", "The SrCl₂ in the mixture lies 9 meV per atom below a measured form, which is in space group Fm-3m (COD 1541509).", "The relaxed crystal is itself among the listed phases, one from the Materials Project, and the Materials Project or the COD lists a sample in its space group.", "Occupations of the d shells' natural orbitals, out of 1 for each spin, with U = 2.4 eV on Ni: Ni1, majority 1.00 × 3, 0.99 × 2 and minority 1.00 × 2, 0.99, 0.14, 0.13; Ni2, majority 1.00 × 3, 0.99 × 2 and minority 1.00 × 2, 0.99, 0.14 × 2."]}, "run_times": {"relaxation_and_ground_state": ["The learned potential PET-OMat, first guess at the structure, which DFT may not use (64 atoms): 16 s on 4 vCPUs (Intel Xeon).", "r²SCAN+U+rVV10 single point, 19 runs (spin-polarised): from 26 s (64 atoms, 9 k-points, light settings) to 67 s (128 atoms, 4 k-points, light settings) on 16 vCPUs, summing to 12 min.", "r²SCAN+U+rVV10 single point, 30 runs (light settings): from 27 s (64 atoms, 9 k-points) to 3.2 min (64 atoms, 9 k-points, spin-polarised) on 4 vCPUs, summing to 49 min.", "r²SCAN+U+rVV10 single point, 2 runs (spin-polarised, light settings): 5 s (128 atoms, 4 k-points) and 5 s (64 atoms, 9 k-points) on one H100 GPU.", "r²SCAN+U+rVV10 relaxation, 6 runs (spin-polarised): from 77 s (64 atoms, 9 k-points, 7 steps) to 6.7 min (64 atoms, 36 k-points, 5 steps) on 16 vCPUs, summing to 20 min.", "r²SCAN+U+rVV10 single point with band energies (128 atoms, 18 k-points, bands at 32 k-points, spin-polarised): 14 s on one H100 GPU.", "r²SCAN+U+rVV10 single point with band energies (128 atoms, 18 k-points, bands at 29 k-points, spin-polarised): 15 min on 16 vCPUs (Intel Xeon).", "r²SCAN+U+rVV10 single point with band energies, 2 runs (128 atoms, spin-polarised): 2.7 min (18 k-points, bands at 8 k-points) and 2.9 min (4 k-points, bands at 11 k-points) on 16 vCPUs (AMD EPYC).", "r²SCAN+U+rVV10+SOC single point with band energies (128 atoms, 4 k-points, bands at 11 k-points): 12 min on 16 vCPUs (AMD EPYC).", "Together these used 20 vCPU-hours and 23 s of an H100."]}}